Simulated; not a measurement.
{"material": "Ag₉In₄ with Cu on 18 of 36 Ag sites", "family": "alloyed compounds of solder joints and wire bonds", "design": {"compound": "Ag9In4", "pad_additive": "Cu", "pad_percent": 50, "solder_additive": "none", "solder_percent": 40}, "formula": "Ag9Cu9In8", "started_from": "a measured structure of the plain compound (Brandon et al., Acta Crystallographica B, 1977; Crystallography Open Database 2105384)", "space_group_of_that_start": "P-43m", "method": "r²SCAN, at 0 K, with the cell and atoms relaxed and without spin–orbit coupling", "check_against_measurements": {"summary": "For plain compounds the change of volume passed its check against diffraction, where differences between two missed by 1.6 percentage points (root mean square, 106 crystals), or 2.1 for those of Fe and Co (19). So did an additive's effect on it in alloys without Fe or Co, missing by 0.8 in 10 series. The heat was compared with calorimetry on 52 crystals, and on 11 additions, whose effects it missed by 3.7 kJ for each mole of atoms, against a bar of 2.5, and the energy above rivals is unchecked.", "properties": {"change of volume": {"bar": "missed, with an error in an additive's effect of 1.01 percentage points in alloys with Fe or Co, the only ones that missed, against a bar of 1 and 1.7 for predicting no change", "least_change_taken_as_resolved": "2.2 percentage points"}, "heat of reaction": {"bar": "missed, with an error in a change of 11 kJ for each mole of atoms, against a bar of 8 and 27 for predicting no change", "least_change_taken_as_resolved": "11.1 kJ/mol of atoms"}}}, "warnings": "The compound is in the lowest of the ordered structures that were tried, which isn't always the one that is known, and it may form only when hot or under pressure. Most measured compounds of Cu, Ni, Fe and Co give out more heat than is calculated, so a positive heat needn't mean that one doesn't form. The rivals are the elements and a list of binary compounds, calculated in the same way, with no solid solutions or ternary compounds. Phonons aren't tested.", "volume_change_on_forming_from_the_solid_elements_percent": -7.64, "heat_of_formation_kJ_per_mole_of_atoms": -1.68, "energy_above_its_rivals_kJ_per_mole_of_atoms": 2.86, "rivals_lowest_mixture_by_shares_of_the_atoms": {"Ag9In4": 0.495, "AgIn2": 0.011, "Cu7In3": 0.495}, "largest_move_of_an_atom_on_relaxing_angstrom": 0.36, "largest_strain_of_the_cells_shape_percent": 0.0, "passes_the_test_of_stability": true, "test_of_stability": "On relaxing, no atom moves by over 0.6 Å and the cell's shape strains by at most 12%. The crystal also lies at most 5 kJ for each mole of atoms above its rivals, or, if the compound without additives already lies above its own rivals, at most 5 kJ more than that.", "volume_cubic_angstrom_per_atom": 16.652, "density_g_per_cm3": 9.44, "structure_before_relaxing": {"cell_angstrom": [[9.542, 0.0, 0.0], [0.0, 9.542, 0.0], [0.0, 0.0, 9.542]], "symbols": ["Cu", "Cu", "Cu", "Cu", "Cu", "Cu", "Cu", "Cu", "Cu", "Cu", "Cu", "Cu", "Cu", "Cu", "Cu", "Cu", "Cu", "Cu", "Ag", "Ag", "Ag", "Ag", "Ag", "Ag", "Ag", "Ag", "Ag", "Ag", "Ag", "Ag", "Ag", "Ag", "Ag", "Ag", "Ag", "Ag", "In", "In", "In", "In", "In", "In", "In", "In", "In", "In", "In", "In", "In", "In", "In", "In"], "fractional_positions": [[0.105, 0.105, 0.105], [0.105, 0.895, 0.895], [0.895, 0.895, 0.105], [0.895, 0.105, 0.895], [0.338, 0.338, 0.338], [0.338, 0.662, 0.662], [0.662, 0.662, 0.338], [0.662, 0.338, 0.662], [0.818, 0.818, 0.818], [0.818, 0.182, 0.182], [0.182, 0.182, 0.818], [0.182, 0.818, 0.182], [0.354, 0.0, 0.0], [0.0, 0.646, 0.0], [0.646, 0.0, 0.0], [0.0, 0.354, 0.0], [0.0, 0.0, 0.646], [0.0, 0.0, 0.354], [0.145, 0.5, 0.5], [0.5, 0.855, 0.5], [0.855, 0.5, 0.5], [0.5, 0.145, 0.5], [0.5, 0.5, 0.855], [0.5, 0.5, 0.145], [0.18, 0.18, 0.534], [0.18, 0.82, 0.466], [0.82, 0.82, 0.534], [0.82, 0.18, 0.466], [0.534, 0.18, 0.18], [0.466, 0.18, 0.82], [0.534, 0.82, 0.82], [0.466, 0.82, 0.18], [0.18, 0.534, 0.18], [0.82, 0.466, 0.18], [0.82, 0.534, 0.82], [0.18, 0.466, 0.82], [0.622, 0.622, 0.622], [0.622, 0.378, 0.378], [0.378, 0.378, 0.622], [0.378, 0.622, 0.378], [0.308, 0.308, 0.03], [0.308, 0.692, 0.97], [0.692, 0.692, 0.03], [0.692, 0.308, 0.97], [0.03, 0.308, 0.308], [0.97, 0.308, 0.692], [0.03, 0.692, 0.692], [0.97, 0.692, 0.308], [0.308, 0.03, 0.308], [0.692, 0.97, 0.308], [0.692, 0.03, 0.692], [0.308, 0.97, 0.692]]}, "structure_after_relaxing": {"cell_angstrom": [[9.5314, -0.0, 0.0], [0.0, 9.5314, -0.0], [-0.0, 0.0, 9.5314]], "symbols": ["Cu", "Cu", "Cu", "Cu", "Cu", "Cu", "Cu", "Cu", "Cu", "Cu", "Cu", "Cu", "Cu", "Cu", "Cu", "Cu", "Cu", "Cu", "Ag", "Ag", "Ag", "Ag", "Ag", "Ag", "Ag", "Ag", "Ag", "Ag", "Ag", "Ag", "Ag", "Ag", "Ag", "Ag", "Ag", "Ag", "In", "In", "In", "In", "In", "In", "In", "In", "In", "In", "In", "In", "In", "In", "In", "In"], "fractional_positions": [[0.09339, 0.09339, 0.09339], [0.09339, 0.90661, 0.90661], [0.90661, 0.90661, 0.09339], [0.90661, 0.09339, 0.90661], [0.33236, 0.33236, 0.33236], [0.33236, 0.66764, 0.66764], [0.66764, 0.66764, 0.33236], [0.66764, 0.33236, 0.66764], [0.83953, 0.83953, 0.83953], [0.83953, 0.16047, 0.16047], [0.16047, 0.16047, 0.83953], [0.16047, 0.83953, 0.16047], [0.33102, -0.0, -0.0], [0.0, 0.66898, -0.0], [0.66898, -0.0, 0.0], [-0.0, 0.33102, -0.0], [-0.0, 0.0, 0.66898], [-0.0, 0.0, 0.33102], [0.14222, 0.5, 0.5], [0.5, 0.85778, 0.5], [0.85778, 0.5, 0.5], [0.5, 0.14222, 0.5], [0.5, 0.5, 0.85778], [0.5, 0.5, 0.14222], [0.17405, 0.17405, 0.53574], [0.17405, 0.82595, 0.46426], [0.82595, 0.82595, 0.53574], [0.82595, 0.17405, 0.46426], [0.53574, 0.17405, 0.17405], [0.46426, 0.17405, 0.82595], [0.53574, 0.82595, 0.82595], [0.46426, 0.82595, 0.17405], [0.17405, 0.53574, 0.17405], [0.82595, 0.46426, 0.17405], [0.82595, 0.53574, 0.82595], [0.17405, 0.46426, 0.82595], [0.62177, 0.62177, 0.62177], [0.62177, 0.37823, 0.37823], [0.37823, 0.37823, 0.62177], [0.37823, 0.62177, 0.37823], [0.29529, 0.29529, 0.0442], [0.29529, 0.70471, 0.9558], [0.70471, 0.70471, 0.0442], [0.70471, 0.29529, 0.9558], [0.0442, 0.29529, 0.29529], [0.9558, 0.29529, 0.70471], [0.0442, 0.70471, 0.70471], [0.9558, 0.70471, 0.29529], [0.29529, 0.0442, 0.29529], [0.70471, 0.9558, 0.29529], [0.70471, 0.0442, 0.70471], [0.29529, 0.9558, 0.70471]]}, "additives_sites": "One ordered arrangement, the lowest that the learned potential PET-MAD found on relaxing candidates. It also gave the starting volume.", "unused_percentage": "Where the design's additive is \"none\", nothing is added, and the percentage beside it has no effect.", "run_times": ["search of arrangements with the learned potential PET-MAD (52 atoms): 1,000 s on 16 vCPUs (AMD EPYC).", "r²SCAN relaxation of the cell, 2 runs (52 atoms): 771 to 1,107 s each on 16 vCPUs (Intel Xeon).", "r²SCAN bands in the DFT code (52 atoms): 133 s on 16 vCPUs (Intel Xeon)."]}